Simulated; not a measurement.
{"formula": "Tb3Ru4Al12", "space_group": "P6_3/mmc", "property": "relaxed structure and formation energy", "method": {"name": "r²SCAN", "program": "our DFT code", "known_error": "On compounds of trivalent lanthanides with 4f in the core in our tests, it missed measured volumes by 1.5% and five formation enthalpies by 0.1 eV per atom on average. Its competing phases and elements may have used any of our builds. Put on one zero, their energies agreed within 0.13 meV per atom in nine of ten, but about one magnetic run in fifty ended in another state."}, "notes": ["A learned potential took the relaxation's first steps, and DFT finished it. No distortion of lower symmetry was looked for, except any that an order of spins or orbitals brings, so the crystal may be unstable against one.", "The hull is built from a list of measured and predicted phases of these elements, in the same method. Most of those were relaxed by a learned potential and then loosely by DFT, which in a few left the potential's cell as it was.", "The states at the Fermi level are averaged over about 0.1 eV.", "A label such as Ru1 counts that element's sites, in the structure's order.", "Our list of phases has no other structure of this formula, so none was compared.", "Tb is calculated as trivalent, with its 4f electrons held in the core, so their moment and levels are left out. Its PAW file is pslibrary's, regenerated with an added f projector that was set by agreement with VASP.", "Holding 4f in the core leaves false steps in formation energy from one lanthanide to the next. The energy above the hull mostly cancels these steps. A frozen 4f shell overstates the lanthanides' contraction."], "caution": "Some of these results are doubtful; see the notes after them.", "structure": {"cell": {"a": 8.775, "c": 9.519}, "sites": [["Tb", "6h", 0.1933, 0.3866, 0.25], ["Ru", "2a", 0, 0, 0], ["Ru", "6g", 0.5, 0, 0], ["Al", "2b", 0, 0, 0.25], ["Al", "4f", "1/3", "2/3", 0.0084], ["Al", "6h", 0.5612, 0.1224, 0.25], ["Al", "12k", 0.1624, 0.3248, 0.5766]], "relaxed_in": "r²SCAN", "before_relaxation": {"source": "a calculated one from the Materials Project", "space_group": "P6_3/mmc", "cell": {"a": 8.771, "c": 9.522}, "sites": [["Tb", "6h", 0.1924, 0.3848, 0.25], ["Ru", "2a", 0, 0, 0], ["Ru", "6g", 0.5, 0, 0], ["Al", "2b", 0, 0, 0.25], ["Al", "4f", "1/3", "2/3", 0.0098], ["Al", "6h", 0.5615, 0.123, 0.25], ["Al", "12k", 0.1625, 0.325, 0.5767]]}}, "values": {"formation_energy_eV_per_atom": -0.725, "energy_above_hull_meV_per_atom": 0, "band_gap_eV": 0.0, "states_at_fermi_level_per_eV_per_atom": 0.38, "unenhanced_sommerfeld_coefficient_mJ_per_K2_per_mol_of_atoms": 0.9, "density_g_per_cm3": 6.3, "volume_Å3_per_atom": 16.71, "magnetic_order_without_4f_moments": "ferromagnetic", "kind_of_order_is_decided_in_this_method": false, "net_moment_without_4f_moments_μB_per_formula_unit": 0.76, "dimensions_of_bonding": 3, "is_polar": false, "nearest_neighbours_Å": {"Ru–Al": 2.38, "Tb–Al": 2.94}, "neighbours": {"Tb": "11 Al at 2.94 to 3.19 Å, 4 Ru at 3.35 Å and 2 Tb at 3.69 Å", "Ru1": "8 Al (2 at 2.38 and 6 at 2.57 Å) [cube]", "Ru2": "8 Al (2 at 2.53, 2 at 2.56 and 4 at 2.67 Å) and 4 Tb at 3.35 Å [icosahedron]", "Al1": "2 Ru at 2.38 Å (180° apart), 3 Tb at 2.94 Å and 6 Al at 2.97 Å", "Al2": "3 Ru at 2.53 Å, 6 Al (3 at 2.72 and 3 at 2.94 Å) and 3 Tb at 3.13 Å [icosahedron]", "Al3": "2 Ru at 2.56 Å, 8 Al (2 at 2.78, 4 at 2.81 and 2 at 2.94 Å) and 2 Tb at 3.03 Å [icosahedron]", "Al4": "3 Ru (1 at 2.57 and 2 at 2.67 Å), 7 Al at 2.72 to 3.30 Å and 3 Tb (1 at 3.14 and 2 at 3.19 Å)"}, "lowest_mixture_of_other_formulas": [{"formula": "RuAl2", "space_group": "Fddd", "share_of_atoms": 0.526, "formation_energy_eV_per_atom": -0.769, "structure_is_from": "the Materials Project"}, {"formula": "TbAl2", "space_group": "Fd-3m", "share_of_atoms": 0.263, "formation_energy_eV_per_atom": -0.593, "structure_is_from": "the Materials Project"}, {"formula": "Tb2RuAl3", "space_group": "P6_3/mmc", "share_of_atoms": 0.21, "formation_energy_eV_per_atom": -0.681, "structure_is_from": "Alexandria"}], "energy_above_that_mixture_meV_per_atom": -21}, "measured": ["The measured magnetic order of its Tb atoms is antiferromagnetic (quoted by Ishihara et al., arXiv:2605.01447, 2026). The calculation holds the 4f electrons of Tb in the core, and so leaves out their moments.", "A real order can be non-collinear, or repeat over a longer distance than any of the few arrangements that are calculated."], "notes_on_the_results": {"notes": ["The formation energy is relative to hcp Tb (taken without spin, though weak 5d moments would lower that metal by about 20 meV per atom in r²SCAN with 4f frozen), hcp Ru and fcc Al.", "The relaxed crystal is itself among the listed phases, one from the Materials Project, and the Materials Project or the COD lists a sample in its space group.", "The magnetic order is undecided, since the lowest states are too close to rank with confidence. DFT often gives a metal weak moments, outside its 4f shells, that the real one lacks, so this one's may not be real. In the real crystal, ordered 4f spins can induce such weak moments, and set their order."]}, "run_times": {"relaxation_and_ground_state": ["The learned potential PET-OMat, first guess at the structure, which DFT may not use (38 atoms): 15 s on 4 vCPUs (AMD EPYC).", "Our DFT code, r²SCAN single point, 11 runs: from 10 s (38 atoms, 4×4×4 k-mesh, light settings) to 65 s (38 atoms, 4×4×4 k-mesh, spin-polarised, light settings) on 16 vCPUs (AMD EPYC), summing to 6.0 min.", "Our DFT code, r²SCAN relaxation, 2 runs (38 atoms, 100 k-points): 21 s (4 steps) and 40 s (spin-polarised, 5 steps) on 16 vCPUs (AMD EPYC).", "Our DFT code, r²SCAN single point with band energies (38 atoms, 6×6×6 k-mesh, bands at 58 k-points, spin-polarised): 90 s on 16 vCPUs (AMD EPYC).", "Together these used 2.3 vCPU-hours."]}}